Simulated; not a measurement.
{"property": "adsorption energy", "adsorbate": "CF", "adsorbate_name": "carbon monofluoride", "adsorbate_formula": "CF", "surface": "amorphous SiO₂ with 4.1 OH per nm²", "series": ["Adsorption of CFx on amorphous SiO₂ with 4.1 OH per nm², changing the number of F", "Adsorption of CF on hydroxylated amorphous oxides, changing the oxide", "Adsorption of CF on hydroxylated SiO₂, changing its form and face", "Adsorption of CF on the metals, nitrides and oxides that meet in selective deposition, changing the surface"], "definition": "The energy of the slab with one adsorbate, less those of the relaxed clean slab and the free adsorbate, so that a negative one means binding. It has no zero-point, thermal or spin–orbit term.", "method": "Plane-wave PAW DFT, with a dipole correction and Gaussian smearing of 0.01 eV, extrapolated to none. r²SCAN+rVV10 relaxed the slabs at a cutoff of 570 eV with the Γ point. rev-vdW-DF2, RPBE-D3, HSE06-D3 and ωB97M-V are self-consistent single points on those structures, at 510 eV (570 for ωB97M-V). D3 is the dftd3 library's, with zero damping for RPBE and Becke–Johnson damping for HSE06. The free adsorbate is in a box, at Γ. The DFT code's cutoffs are the middle of a smooth edge, and its single points have its search for lower electronic states. Its runs with the adsorbate are spin-polarised, with the total moment held.", "slab": "The slab was cut from a glass that the learned potential PET-MAD-S 1.6 quenched from the melt, and that r²SCAN+rVV10 relaxed to zero stress. Its lower part is held, and the cut bonds there are capped with H or OH. That potential chose which silanols to condense, and annealed the top, and r²SCAN+rVV10 then chose among several forms. Its cell has 60 O, 29 Si and 12 H, and one adsorbate on one side, which is 0.69 per nm².", "search": "The learned potential PET-MAD with D3 proposed poses from 80 starts and 24 further moves, and a second search proposed other sites for a product. DFT took a few steps in 11 trials, and went on to relax 6. The search was for the whole molecule, and didn't look for its reactions, whose products may lie much lower. Starts were put in contact, so a barrier may lie between the gas and a structure here.", "known_errors": "Against 14 measured energies of small molecules on hydroxylated silica, r²SCAN+rVV10 failed our check. It missed them by 0.51 eV on average (95% of their mean), mostly binding too strongly, and changes between like cases by 0.30 eV (326%). The other methods' errors in the energies were 83% in rev-vdW-DF2, 78% in RPBE-D3, 101% in HSE06-D3 and 93% in ωB97M-V. All but one of those cases set a powder against the best site of a small patch of glass, which has deep hollows and strained Si. They leave out additions across a Si–O bond, by a rule made after the first results. On quartz, the one crystal, r²SCAN+rVV10's error was 5%. None of those adsorbates had F. In 76 adsorptions of molecules on silicon and, less often, its oxide and nitride, mostly weak ones, the mean differences from our values corrected to CCSD(T) were 8% (0.05 eV) for r²SCAN+rVV10, 10% for rev-vdW-DF2, 12% for ωB97M-V, 15% for RPBE-D3 and 17% for HSE06-D3. In 70 random cases, two searches that were at least as thorough as this one differed by over 0.05 eV in five (by up to 1.2 eV, or about 50%), and in a sixth only one of them found a minimum with the molecule whole. So a lower structure is missed in a few per cent or more. In 25 cases, 1.3 to 2 times the area moved the energy by 0.02 eV on average (1%), and 0.19 at most. In 27 cases on nine crystalline faces, a slab half as thick again moved it by 0.01 eV on average (1%) and 0.08 at most, but on rutile TiO₂(110) the thickness moved it by up to 0.3 eV (12%). ", "notes": ["This is one patch of 1.5 nm² of one glass, whose sites differ from each other and from other patches'. It has strained small rings, and hollows about 5 Å deep.", "The energies here count from a higher, metastable form."], "adsorption_energy_eV": {"r²SCAN+rVV10": -0.5, "rev-vdW-DF2": -0.47, "RPBE-D3": -0.37, "HSE06-D3": -0.41, "ωB97M-V": -0.26}, "agreement": "The 5 functionals agree on the sign. They span 0.24 eV, or 48% of r²SCAN+rVV10's value.", "lower_product_from_another_start": {"about": "So in r²SCAN+rVV10 the whole adsorbate is at best metastable. The barrier to this wasn't calculated and may be high, and other products may lie lower.", "binding": "It is split into CO (with O from the slab, bonded to the surface's Si) and F (bonded to the surface's Si). Within the adsorbate 1 C–F bond opened. Within the slab 2 Si–O bonds opened.", "energy_from_the_same_zero_eV": {"r²SCAN+rVV10": -2.46, "rev-vdW-DF2": -2.44, "RPBE-D3": -2.45, "HSE06-D3": -2.35, "ωB97M-V": -2.23}}, "in_r²SCAN+rVV10": {"geometry": {"about": "A bond here is a distance within 0.4 Å of the sum of two covalent radii, or 0.3 Å with H.", "binding": "No atom of it is within bonding distance of the surface, and it has no ordinary hydrogen bond.", "pair_that_comes_nearest_to_a_bond_ang": {"adsorbate C to surface O": 2.15}, "height_of_its_lowest_C_over_the_outermost_O_ang": 1.25, "its_most_changed_bonds_free_and_adsorbed_ang": {"C–F": [[1.275, 1.281]]}, "largest_move_in_the_slab_but_for_H_ang": {"O": 0.23}, "shortest_distance_to_its_periodic_images_ang": 11.47}, "parts_of_the_energy_eV": {"straining_the_slab": 0.1, "straining_the_adsorbate": 0.0, "joining_the_two_in_those_shapes": -0.6}, "rVV10's_term_within_the_whole_eV": -0.08, "bader_charges_e": {"net_on_the_adsorbate's_atoms": -0.06}, "dipole_of_the_free_adsorbate_debye": 0.84, "shift_of_the_vacuum_level_on_adsorption_eV": 0.07, "moments_muB": {"free_adsorbate": 1.0, "clean_slab": 0.0, "slab_with_the_adsorbate": 1.0, "of_which_on_the_adsorbate_by_hirshfeld": 0.89}, "vibrations": {"about": "Harmonic and unscaled. The slab is fixed. Modes against the surface are rough, and those under 100 cm⁻¹ aren't listed.", "free_per_cm": [1294], "adsorbed_per_cm": [1275, 308, 188, 120], "change_of_zero_point_energy_on_adsorption_eV": 0.04}, "other_relaxed_structures": [{"binding": "No atom of it is within bonding distance of the surface, and it has no ordinary hydrogen bond.", "energy_from_the_same_zero_eV": -0.37}], "structure": {"about": "In Å, from the slab's nearest atom, with z along the outward normal.", "cell_ang": [[12.048, 0.0, 0.0], [-0.184, 12.041, 0.0], [0.0, 0.0, 28.0]], "adsorbate": ["C -1.37 1.28 0.88", "F -2.00 1.05 1.97"], "nearest_atoms_of_the_slab": ["H 0.00 0.00 0.00", "O -3.12 1.38 -0.37", "H -2.99 2.34 -0.56", "H -1.41 3.56 -0.51", "O 0.49 -0.55 -0.64", "O -2.29 3.74 -0.88", "Si -3.20 0.43 -1.69", "O -1.90 -0.53 -1.79", "O 0.48 3.96 -0.65", "H 1.23 3.39 -0.48", "Si -0.31 -0.73 -2.03"]}}, "orbital_levels_from_the_vacuum_eV": {"about": "A thin slab's edges differ from a thick crystal's, and may be those of either face. An empty level within 1.2 eV of the vacuum is left out.", "r²SCAN+rVV10": {"clean_slab_over_the_whole_zone": {"highest_filled": -8.15, "lowest_empty": -1.94}, "free_adsorbate": {"highest_filled": -5.08, "lowest_empty": -3.77}, "with_the_adsorbate_on_the_mesh": {"highest_filled": -5.29, "lowest_empty": -3.03, "shares_of_those_on_the_adsorbate": [0.86, 0.81]}}, "HSE06": {"clean_slab_over_the_whole_zone": {"highest_filled": -9.09, "lowest_empty": -1.75}, "free_adsorbate": {"highest_filled": -5.89, "lowest_empty": -3.22}, "with_the_adsorbate_on_the_mesh": {"highest_filled": -6.09, "lowest_empty": -2.54, "shares_of_those_on_the_adsorbate": [0.86, 0.79]}}}, "runs_below": "They are those on the slab with its adsorbate, and any that ran out of memory. The references' had like inputs, and are left out with their warnings. The first steps were stopped after six on purpose, which the DFT code can call a failure.", "run_times": ["search for poses with the learned potential PET-MAD-S 1.6.0 and D3 (103 atoms): 686 s on 16 vCPUs (Intel Xeon).", "r²SCAN+rVV10 first steps from several poses in the DFT code, 3 runs (103 atoms): 192 to 669 s each on 8 vCPUs (AMD EPYC).", "r²SCAN+rVV10 relaxation, 6 runs (103 atoms): 144 to 645 s each on 8 vCPUs (AMD EPYC).", "relaxations with a learned potential, and not DFT (103 atoms): 41 s on one shared H100.", "r²SCAN+rVV10 forces at displaced structures, for vibrations, in the DFT code (103 atoms): 537 s on 8 vCPUs (AMD EPYC).", "r²SCAN+rVV10 single point, 3 runs (103 atoms): 120 to 224 s each on 8 vCPUs (AMD EPYC).", "rev-vdW-DF2 and RPBE single points, 2 runs (103 atoms): 97 to 129 s each on 8 vCPUs (AMD EPYC).", "HSE06 single point, 2 runs (103 atoms): 16 to 26 s each on one H200.", "ωB97M-V single point, 2 runs (103 atoms): 43 to 57 s each on one H200."]}